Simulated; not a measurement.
{"formula": "Sr3Lu4O9", "space_group": "R32", "property": "Pockels effect", "method": {"name": "r²SCAN perturbation theory for χ⁽²⁾, the Raman tensors, the Born charges and the vibrations at Γ, in a clamped cell at 0 K and at low optical frequency", "program": "The DFT code, with our own scripts for combining those by Veithen, Gonze and Ghosez's formula", "known_error": "In our tests of χ⁽²⁾, from which the electrons' part follows, on 17 crystals with gaps over 1.5 eV in r²SCAN, a main entry was typically 15% from the one measured with infrared light and at worst 3 times it, in NaNO₂, and small entries were far rougher."}, "notes": ["The electrons' response keeps r²SCAN's own gap, which is about 3.5 eV on its k-mesh, though a mesh can miss the band edges. The electrons' part of r doesn't rest on the vibrations, and is given for its own best directions.", "The remaining notes are on the crystal's structure and ground state.", "The gap in r²SCAN is typically 20 to 30% too narrow, by our tests."], "caution": "The crystal's structure or ground state is in some doubt; see the notes after the results.", "values": {"largest_r_pm_per_V": null, "largest_n3r_pm_per_V": null, "largest_n3r_over_the_permittivity_along_the_field_pm_per_V": null, "largest_electrons_part_pm_per_V": 0.11, "refractive_indices_for_light_polarised": {"across c": 1.926, "along c": 1.96}}, "structure": {"cell": {"a": 5.865, "c": 24.673}, "sites": [["Sr", "3a", 0, 0, 0], ["Sr", "6c", 0, 0, 0.4133], ["Lu", "6c", 0, 0, 0.1558], ["Lu", "6c", 0, 0, 0.2816], ["O", "9d", 0.5832, 0, 0], ["O", "18f", 0.0135, 0.4187, 0.4435]], "relaxed_in": "r²SCAN", "starting_structure": "a calculated one from the Open Quantum Materials Database"}, "ground_state": {"method": "r²SCAN", "program": "dft", "energy_above_hull_meV_per_atom": 68, "magnetic_order": "none"}, "notes_on_the_results": {"notes": ["No r is given. A vibration at Γ is imaginary, at 47i cm⁻¹, so in r²SCAN the crystal would distort, unless zero-point motion or heat holds it. The ions' response is given only at a minimum. That vibration's kinetic energy is 86% Sr. Moving the atoms along the vibration at 47i cm⁻¹ would lower the space group to R3.", "The remaining notes are on the crystal's structure and ground state.", "Another structure of this formula, one built by analogy with a form of Ba₃Lu₄O₉, in space group R3, lies 15 meV per atom below the crystal."]}, "run_times": {"this_property": ["r²SCAN DFPT Raman tensors and χ⁽²⁾ with their ground state (16 atoms, 3×3×3 k-mesh, 4×4×4 k-mesh for the density and further k-points of its own for the field's response): 3.9 min on 16 vCPUs (Intel Xeon).", "r²SCAN DFPT Γ-point phonons, permittivity and Born charges with their ground state (16 atoms, 49 k-points, further k-points of its own for the field's response): 2.4 min on 4 vCPUs (Intel Xeon 6975P-C).", "Together these used 72 vCPU-minutes."]}}